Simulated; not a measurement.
{"formula": "K2Dy4Cu4Se9", "space_group": "C2/m", "property": "orbital make-up of the electronic states", "method": {"name": "r²SCAN, with Löwdin's projections of the states", "program": "our DFT code", "known_error": "In our tests on 61 crystals, our DFT code and VASP agreed within 0.05 eV on a centre and 1 point on a share nine times in ten, but another choice of orbitals often changes a share by 10 to 60% of itself, and typically moves a centre by 0.1 eV, or by 0.3 for an early metal's d and 0.7 for a metal's p."}, "notes": ["Our DFT code projects the states on free atoms' orbitals, made orthogonal by Löwdin's method, and our own script averages over energy, so counts and shares are approximate.", "A shell's centre is the mean energy of the middle 80% of its filled states, over all its element's atoms, and its marks are the means around their 10% and 90% points. Its count includes its share of the bonds, so a formally empty shell has one too.", "Energies are from the valence-band top, and states are counted down to −12 eV, or −17 for K 3p, Dy 5d and Se 4p. A shell may have gaps between its marks, so its centre is a mean and needn't be a level. Weight in a distant band can pull a mark far out, and the centre too.", "The shares of the highest filled and the lowest empty state are means over any states that are degenerate with them. Those within 0.3 eV can differ, since a flatter band nearby can outweigh that state.", "The rest of the states lies in shells that aren't named, such as most elements' outer s, or in no orbital, as between the atoms. Most metals' empty p shells aren't projected on, so their neighbours' counts and shares take in part of that weight.", "The d shell of Dy is wide enough to take in part of the neighbours' states, so its weight in the filled states can be too high.", "These states are calculated without spin–orbit coupling, which would split Se 4p.", "The remaining notes are on the crystal's structure and ground state.", "Dy is calculated as trivalent, with its 4f electrons held in the core, so their moment and levels are left out. Its PAW file is pslibrary's, regenerated with an added f projector that was set by agreement with VASP.", "r²SCAN puts Cu's and Ag's filled d levels too high, so such a compound's gap is typically 0.6 to 1.1 eV too narrow, and can close."], "structure": {"cell": {"a": 14.223, "b": 4.092, "c": 16.445, "beta": 109.27}, "sites": [["K", "4i", 0.0321, 0, 0.7683], ["Dy", "4i", 0.2329, 0, 0.604], ["Dy", "4i", 0.345, 0, 0.9443], ["Cu", "4i", 0.2408, 0, 0.2286], ["Cu", "4i", 0.4265, 0, 0.5293], ["Se", "2a", 0, 0, 0], ["Se", "4i", 0.1353, 0, 0.4236], ["Se", "4i", 0.3015, 0, 0.1046], ["Se", "4i", 0.3548, 0, 0.7776], ["Se", "4i", 0.3922, 0, 0.3703]], "relaxed_in": "r²SCAN", "starting_structure": "a calculated one from the Materials Project"}, "values": {"filled_shells": {"K 3p": {"electrons_per_atom": 6.0, "centre_eV": -14.08, "lower_mark_eV": -14.2, "upper_mark_eV": -13.6}, "Dy 5d": {"electrons_per_atom": 1.9, "centre_eV": null, "lower_mark_eV": null, "upper_mark_eV": -1.3}, "Cu 3d": {"electrons_per_atom": 9.8, "centre_eV": -2.0, "lower_mark_eV": -3.5, "upper_mark_eV": -0.9}, "Se 4p": {"electrons_per_atom": 4.8, "centre_eV": -3.06, "lower_mark_eV": -4.7, "upper_mark_eV": -1.0}}, "shares_within_0.3_eV_of_the_valence_band_top_percent": {"Se 4p": 55, "Cu 3d": 40, "Dy 5d": 3, "the rest": 2}, "shares_within_0.3_eV_of_the_conduction_band_bottom_percent": {"Dy 5d": 80, "Se 4p": 11, "Cu 3d": 1, "the rest": 8}, "shares_of_the_highest_filled_state_percent": {"Se 4p": 60, "Cu 3d": 37, "Dy 5d": 1, "the rest": 1}, "shares_of_the_lowest_empty_state_percent": {"Dy 5d": 80, "Se 4p": 10, "Cu 3d": 2, "the rest": 8}}, "ground_state": {"method": "r²SCAN", "program": "our DFT code", "energy_above_hull_meV_per_atom": 5, "magnetic_order_without_4f_moments": "none"}, "notes_on_the_results": {"notes": ["Part of Dy 5d lies far down, among the s bands, which pull its lower mark down to −11.6 eV, and can pull its centre too, which comes out at −3.84 eV, so neither is given as a value.", "The highest energy at which K 3p holds most of the states is −13.96 eV, and the next band begins 0.05 eV above that."]}, "run_times": {"this_property": ["Our DFT code, r²SCAN single point with density of states (19 atoms, 8×8×8 k-mesh, 14×14×14 k-mesh for the density of states): 7.9 min on 16 vCPUs (AMD EPYC)."]}}